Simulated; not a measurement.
{"formula": "Na8CeSi6O18", "space_group": "R-3m", "property": "band gap under pressure", "method": {"name": "r²SCAN, from cells of slightly less and more volume with the shape and atoms relaxed, at 0 K", "program": "dft", "known_error": "In our tests of r²SCAN on nine mostly stiff crystals without moments, the gap's dE/d ln V was on average 1.0 eV from the measured one and its dE/dP 7 meV per GPa, though a soft crystal's error per GPa can be many times that."}, "notes": ["The remaining notes are on the crystal's structure and ground state.", "The gap in r²SCAN is typically 20 to 30% too narrow, by our tests."], "structure": {"cell": {"a": 10.471, "c": 13.319}, "sites": [["Na", "6c", 0, 0, 0.2512], ["Na", "9d", 0.5, 0, 0.5], ["Na", "9e", 0.5, 0, 0], ["Ce", "3a", 0, 0, 0], ["Si", "18h", 0.1497, 0.8503, 0.5666], ["O", "18g", 0.2511, 0, 0.5], ["O", "18h", 0.0943, 0.9057, 0.1075], ["O", "18h", 0.1141, 0.8859, 0.675]], "relaxed_in": "r²SCAN", "starting_structure": "a measured one from the Crystallography Open Database"}, "values": {"gap_slope_with_pressure_meV_per_GPa": 67.3, "gap_slope_with_log_volume_eV": -6.29, "least_direct_gap_slope_with_log_volume_eV": -6.29, "hydrostatic_bulk_modulus_GPa": 93.4}, "ground_state": {"method": "r²SCAN", "program": "dft", "energy_above_hull_meV_per_atom": 12, "band_gap_eV": 2.25, "magnetic_order": "none"}, "notes_on_the_results": {"notes": ["With 2% less and more volume (steps of 0.02 in ln V), and the shape and atoms relaxed, the pressure changes by +1.96 and −1.78 GPa, which is a bulk modulus of 93.4 GPa. Each 1% of volume changes a by 0.30% and c by 0.40%.", "The r²SCAN gap changes by +126 meV when squeezed and by −125 meV when stretched, so dE/d ln V is −6.29 eV and dE/dP is 67.3 meV per GPa.", "The gap stays direct, so the least direct gap has nearly the same slope."]}, "run_times": {"this_property": ["r²SCAN relaxation in a fixed cell, 5 runs (33 atoms, 108 k-points): from 18 s (2 steps) to 40 s (4 steps) on 16 vCPUs (AMD EPYC), summing to 2.1 min.", "r²SCAN single point with band energies, 3 runs (33 atoms, 3×3×3 k-mesh, bands at 25 k-points): 10 to 11 s each on 16 vCPUs (AMD EPYC), summing to 32 s.", "Together these used 42 vCPU-minutes."]}}